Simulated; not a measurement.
{"formula": "ErNiSi3", "space_group": "Cmmm", "property": "electric field gradients and quadrupole couplings", "method": {"name": "r²SCAN", "program": "our DFT code", "known_error": "In our tests on 74 crystals, 83 quadrupole couplings of various elements lay typically 10% from the measured ones, and within 25% four times in five, though small ones can be far off."}, "notes": ["The gradients are for atoms at rest. Vzz is the tensor's principal value of largest size. A coupling is the size of eQVzz/h, for the isotope's tabulated quadrupole moment Q (Stone, IAEA, INDC(NDS)-0833, 2021). A site's number counts its element's sites in the structure's order.", "The gradient at Ni is less sure than the known error says. In our repeats of gradients over 0.3 × 10²¹ V/m² that passed our other checks, our DFT code's and VASP's sizes differed by over a quarter at 17 of 48 sites of Ni and 12 of 44 of Ir, against 4% of all others.", "In our tests on five metals of lanthanides with 4f in the core, each relaxed in both codes, our DFT code's and VASP's gradients at atoms other than the lanthanide and Pt differed by up to a quarter, and small ones and their asymmetries by more.", "Any hyperfine field from the 4f moments of Er is left out.", "The remaining notes are on the crystal's structure and ground state.", "Er is calculated as trivalent, with its 4f electrons held in the core, so their moment and levels are left out. Its PAW file is pslibrary's, regenerated with an added f projector that was set by agreement with VASP."], "caution": "Some of these results are doubtful; see the notes after them.", "structure": {"cell": {"a": 3.899, "b": 20.847, "c": 3.918}, "sites": [["Er", "4i", 0, 0.1688, 0], ["Ni", "4j", 0, 0.3894, 0.5], ["Si", "4i", 0, 0.4436, 0], ["Si", "4j", 0, 0.0565, 0.5], ["Si", "4j", 0, 0.2822, 0.5]], "relaxed_in": "r²SCAN", "starting_structure": "a measured one from the Crystallography Open Database"}, "values": {"sites": {"Er": {"Vzz_1e21_V_per_m2": null}, "Ni": {"Vzz_1e21_V_per_m2": -2.34, "asymmetry": 0.14, "Vzz_axis": "along b (towards a neighbouring Si)", "isotope": "61Ni", "quadrupole_coupling_size_MHz": 9.16, "highest_NQR_line_MHz": 4.59}, "Si1": {"Vzz_1e21_V_per_m2": 4.58, "asymmetry": 0.6}, "Si2": {"Vzz_1e21_V_per_m2": 4.98, "asymmetry": 0.46}, "Si3": {"Vzz_1e21_V_per_m2": 2.37, "asymmetry": 0.75}}}, "ground_state": {"method": "r²SCAN", "program": "our DFT code", "energy_above_hull_meV_per_atom": 0, "magnetic_order_without_4f_moments": "none"}, "notes_on_the_results": {"notes": ["In 10²¹ V/m², Vzz comes out as +4.52 (asymmetry 0.42) at Er. That isn't given as a value, since the 4f electrons are frozen as a round shell, which leaves out their own gradient.", "By Löwdin's projections, Ni's d orbitals hold 8.89 electrons, and dxy + dx²−y² − (dxz + dyz)/2 − dz² is −0.05, with z along the axis of Vzz. These counts move charge from anions to cations, so they compare only between sites with like neighbours, and to about 0.03 electron. A positive imbalance makes Vzz more positive, but uneven p orbitals, which aren't counted, often outweigh it.", "At Si1, Si2 and Si3, a coarser mesh of k-points may change the gradient by up to a quarter, or by 0.04 × 10²¹ V/m² where it is small."]}, "run_times": {"this_property": ["Our DFT code, r²SCAN single point with electric field gradients, 2 runs (10 atoms): 13 s (1,280 k-points) and 17 s (2,520 k-points) on 16 vCPUs (AMD EPYC).", "Our DFT code, r²SCAN single point (10 atoms, 640 k-points): 29 s on 4 vCPUs (AMD EPYC).", "Together these used 9.9 vCPU-minutes."]}}